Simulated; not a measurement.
{"formula": "V2W5Mo", "space_group": "Pbam", "property": "plasma frequency and Fermi velocity", "method": {"name": "r²SCAN", "program": "The DFT code and BoltzTraP2 26.3.1", "known_error": "In our tests on 28 metals, its plasma frequencies missed the measured ones by 13% in the median and were mostly too high, most of all in the magnets Fe and FeSn, at 1.7 and 2.6 times the measured."}, "notes": ["BoltzTraP2 interpolated the bands from 14430 irreducible k-points. The sums over the Fermi surface are at 300 K, without spin–orbit coupling. The plasma frequency is Drude's, unscreened. All electrons are taken to have one mean free path λ, which isn't calculated. Correlations that make electrons heavier are left out."], "values": {"plasma_frequency_eV": 6.2, "rms_fermi_velocity_1e5_m_per_s": 7.75, "resistivity_times_mean_free_path_1e-16_ohm_m2": 10.8, "lowest_plasma_frequency_eV": 5.87, "highest_plasma_frequency_eV": 6.4, "resistivity_times_mean_free_path_along_best_axis_1e-16_ohm_m2": 10.2, "resistivity_times_mean_free_path_along_worst_axis_1e-16_ohm_m2": 12.1}, "structure": {"cell": {"a": 6.243, "b": 12.472, "c": 3.123}, "sites": [["V", "4g", 0.2492, 0.3753, 0], ["W", "2b", 0, 0, 0.5], ["W", "4g", 0.2495, 0.6248, 0], ["W", "4h", 0.0004, 0.7505, 0.5], ["Mo", "2d", 0, 0.5, 0.5]], "relaxed_in": "r²SCAN", "starting_structure": "a calculated one from the Alexandria database"}, "ground_state": {"method": "r²SCAN", "program": "dft", "energy_above_hull_meV_per_atom": 12, "magnetic_order": "none"}, "notes_on_the_results": {"notes": ["The plasma frequency is 6.40 eV along c, 6.32 along a and 5.87 along b, with a root mean square of 6.20. On their own k-mesh, these sums have 0.37 states per eV and atom at the Fermi level.", "The resistivity times λ is 10.2 × 10⁻¹⁶ Ω m² along c, 10.3 along a and 12.1 along b, with a harmonic mean of 10.8."]}, "run_times": {"this_property": ["r²SCAN single point with band energies, 40 runs (16 atoms, 210 k-points): from 11 s (bands at 70 k-points) to 2.8 min (bands at 849 k-points) on 16 vCPUs, summing to 47 min.", "BoltzTraP2, band interpolation and Boltzmann transport, 5 runs (16 atoms, 13 bands): from 11 s (70 irreducible k-points) to 63 s (2,607 irreducible k-points) on 4 vCPUs (AMD EPYC), summing to 1.9 min.", "BoltzTraP2, band interpolation and Boltzmann transport, 2 runs (16 atoms, 13 bands): 3.1 min (7,072 irreducible k-points) and 23 min (14,430 irreducible k-points) on 32 vCPUs (AMD EPYC).", "Together these used 26 vCPU-hours."]}}